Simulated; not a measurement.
{"formula": "Tl4CrPu3S8", "space_group": "R-3m", "property": "magnetic ordering temperature, exchange couplings and magnons", "method": {"name": "r²SCAN+rVV10 fit to collinear orders' energies, with a classical Monte Carlo", "program": "The DFT code and UppASD 6.0.2", "known_error": "On insulators in our tests, it came within a quarter of the measured ordering temperature for 8 of 17, and was mostly too high."}, "notes": ["The couplings are from the energies of collinear orders, with the relaxed crystal held. 19 runs were made, in cells of up to 32 atoms. The k-meshes have 24 to 64 points.", "The Curie–Weiss temperature is much rougher than an ordering temperature, and can have the wrong sign where couplings compete.", "For Cr, Mn, Fe and Ni, r²SCAN's couplings are about 1.2 to 2.2 times too strong (judging by Alaei et al., arXiv:2504.15764). Classical spins order too low, which partly hides that in the temperature.", "The remaining notes are on the crystal's structure and ground state.", "A partly filled 5f shell has several states in r²SCAN, and a calculation can end in one that is up to 0.1 eV per atom above the lowest, with another gap and another ranking of the magnetic orders.", "r²SCAN puts the filled 5f levels of plutonium too high and the empty ones too low, so the real gap may be much wider than r²SCAN's.", "With spin–orbit coupling a gap in r²SCAN+rVV10 is usually too narrow, so it needn't be nearer the real one than the gap without.", "r²SCAN+rVV10 can choose the wrong magnetic order, or give one to a crystal that really has none."], "caution": "Some of these results are doubtful; see the notes after them.", "values": {"curie_temperature_K": null}, "structure": {"cell": {"a": 7.947, "c": 22.159}, "sites": [["Tl", "3a", 0, 0, 0], ["Tl", "9e", 0.5, 0, 0], ["Cr", "3b", 0, 0, 0.5], ["Pu", "9d", 0.5, 0, 0.5], ["S", "6c", 0, 0, 0.2353], ["S", "18h", 0.1536, 0.8464, 0.5635]], "relaxed_in": "r²SCAN+rVV10", "starting_structure": "a calculated one from the Alexandria database"}, "ground_state": {"method": "r²SCAN+rVV10", "program": "dft", "energy_above_hull_meV_per_atom": 44, "magnetic_order": "ferromagnetic"}, "notes_on_the_results": {"notes": ["The fit is too poor for any of the figures below to be given as a value. Such a misfit comes from couplings of more than two spins, from orbitals that are filled differently in different orders, or from longer couplings than could be fitted.", "They are fitted to E = −Σ J e·e over pairs of unit vectors, so a positive J favours parallel spins. There are 7 couplings, out to 7.9 Å, which take in those of longer bonds. Of the couplings, 5 are too small to tell from none, and taken as none. The fit has no separate term for 2 bonds within that reach, the shortest at 7.95 Å, so their couplings are either missing or taken in by others. The fit misses the energies by 6.5 meV per spin, where those energies span 57 meV per spin. The spins are Cr 3.1 and Pu 5.0 μB, by the orders' net moments. Spin–orbit coupling is left out, and the functional describes the f moments of Pu badly, so what follows may be far from the truth.", "The chief couplings in meV, each with the first atom's number of such neighbours: Cr–Pu +12.2 (6 at 3.97 Å); Pu–Pu +11.9 (4 at 3.97 Å).", "All of one atom's couplings add up to: Cr +73.1, Pu +71.9 meV.", "In the model this order is stable against every small turn, so no spiral, canting or other order lies lower.", "In a classical Monte Carlo (UppASD) it orders at 132 K, against 279 K in mean field. In one direction its order has next to no stiffness, since its layers or chains are hardly coupled or since couplings cancel, and a lone layer or chain of such spins never quite orders. So the Monte Carlo's figure is only an estimate: the temperature at which the order spreads across the finite sample that was simulated, or across one of its layers. Whether and where the real crystal orders would depend on its anisotropy and on quantum fluctuations, which are left out. The Curie–Weiss temperature is +267 K for these classical spins.", "Magnons, by UppASD's linear spin-wave theory without anisotropy: their band is 57 meV wide, and some spins twist almost freely, at least in one direction, so no stiffness is given for the long waves.", "With the same couplings, quantum spins that all had one S would have mean-field and Curie–Weiss temperatures (S + 1)/S times as large as these classical ones. But the model's moments differ in size, and if the real spins do too, no such factor holds.", "The remaining notes are on the crystal's structure and ground state.", "The ground state's moments on plutonium are the spins alone, without the orbital moments that spin–orbit coupling brings. The real moments on plutonium, and their order, may be quite different, or they may vanish."]}, "run_times": {"this_property": ["r²SCAN+rVV10 single point, 19 runs (spin-polarised): from 40 s (16 atoms, 4×4×4 k-mesh) to 53 min (32 atoms, 24 k-points) on 16 vCPUs (Intel Xeon), summing to 2.7 h.", "UppASD, classical Heisenberg Monte Carlo temperature scan with the model's ground state and spin waves (4 spins and 12 couplings per cell, supercells of some thousands of spins): 57 s on 16 vCPUs (AMD EPYC).", "Together these used 44 vCPU-hours."]}}